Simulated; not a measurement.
{"formula": "Sc5CoRu4", "space_group": "P4/mmm", "property": "Bader charges", "method": {"name": "r²SCAN, with Bader's analysis of the density", "program": "our DFT code", "known_error": "In our tests on over 100 crystals, our DFT code's and VASP's mean charges of an element differed by 0.01 e in the median, and by about 0.3 e at most, in perchlorates, where our DFT code's match a calculation with all the electrons."}, "notes": ["A Bader charge is not an oxidation state: in a salt it's usually smaller, and in an alloy it also counts how the atoms share the space.", "Our own script averages the atoms' charges, and gives any maximum of the density on a bond between two like atoms of a non-metal or metalloid to those atoms.", "Electrons between the atoms, as in an electride, count as an atom's unless the density has a maximum there.", "The remaining notes are on the crystal's structure and ground state.", "r²SCAN puts the magnetic metals Cr, Fe and Co too low in energy beside many of their compounds, so one that has been made can seem unstable, most of all where that element is among its competing phases.", "r²SCAN can give a metal moments that are too large, or that the real one lacks, and can choose the wrong order."], "structure": {"cell": {"a": 3.192, "c": 15.848}, "sites": [["Sc", "1a", 0, 0, 0], ["Sc", "2g", 0, 0, 0.2013], ["Sc", "2g", 0, 0, 0.4017], ["Co", "1d", 0.5, 0.5, 0.5], ["Ru", "2h", 0.5, 0.5, 0.101], ["Ru", "2h", 0.5, 0.5, 0.3037]], "relaxed_in": "r²SCAN", "starting_structure": "a calculated one from the Alexandria database"}, "values": {"mean_charges_e": {"Sc": 1.47, "Co": -1.26, "Ru": -1.52}, "mean_basin_volumes_Å3": {"Sc": 10.2, "Co": 19.8, "Ru": 22.7}}, "ground_state": {"method": "r²SCAN", "program": "our DFT code", "energy_above_hull_meV_per_atom": 7, "magnetic_order": "ferromagnetic"}, "run_times": {"this_property": ["Our DFT code, r²SCAN single point with Bader charges (10 atoms, 512 k-points, spin-polarised): 1.7 min on 4 vCPUs (AMD EPYC)."]}}